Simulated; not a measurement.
{"formula": "AgB4O6F", "space_group": "C2", "property": "spin–orbit splittings at the band edges", "method": {"name": "r²SCAN with spin–orbit coupling", "program": "dft", "known_error": "In our tests on 11 semiconductors with no atom heavier than tellurium, r²SCAN's split-off energies were typically 5% under the measured ones (in Carrier and Wei, arXiv:cond-mat/0403409), while its gaps are usually too narrow, and its spin splittings have had only one test against measurement (Sakano et al., arXiv:1205.3005)."}, "notes": ["The bands, and so the gap, were made self-consistent with spin–orbit coupling, with no atom moved.", "The remaining notes are on the crystal's structure and ground state.", "r²SCAN puts Cu's and Ag's filled d levels too high, so such a compound's gap is typically 0.8 to 1.5 eV too narrow, and can close."], "values": {"r²SCAN_gap_without_the_coupling_eV": 4.01, "r²SCAN_gap_with_the_coupling_eV": 3.9, "valence_top_at": "Γ", "conduction_bottom_at": "Γ", "valence_spin_splitting_meV": 1, "valence_spin_splitting_coefficient_α_eV_Å": "under 0.05", "conduction_spin_splitting_meV": 0, "conduction_spin_splitting_coefficient_α_eV_Å": "under 0.05"}, "structure": {"cell": {"a": 11.402, "b": 6.558, "c": 7.847, "beta": 109.31}, "sites": [["Ag", "4c", 0.1473, 0, 0.2229], ["B", "4c", 0.0604, 0.3124, 0.8246], ["B", "4c", 0.0968, 0.6654, 0.7868], ["B", "4c", 0.12, 0.5416, 0.2919], ["B", "4c", 0.1935, 0.0142, 0.8103], ["O", "4c", 0.0259, 0.7049, 0.2621], ["O", "4c", 0.0622, 0.3484, 0.2103], ["O", "4c", 0.0995, 0.1132, 0.8526], ["O", "4c", 0.1419, 0.468, 0.8283], ["O", "4c", 0.1873, 0.8058, 0.7982], ["O", "4c", 0.2127, 0.617, 0.2182], ["F", "4c", 0.1742, 0.5094, 0.4796]], "relaxed_in": "r²SCAN", "starting_structure": "a guess, made by putting other elements into another crystal's structure, and relaxing or resizing it with learned potentials"}, "ground_state": {"method": "r²SCAN", "program": "dft", "energy_above_hull_meV_per_atom": 1, "magnetic_order": "none"}, "notes_on_the_results": {"notes": ["Without the coupling, neither edge is a threefold level that lies clear of the other bands, so no split-off energy is given.", "Spins at the valence edge: the band's two branches lie 1.1 meV apart. The edge lies 0.071 Å⁻¹ from Γ, where time reversal makes them meet, and under 1 meV higher than the band there. Near Γ they have no splitting that is linear in k, or one with a coefficient under 0.05 eV Å. The fit gives about 0.014, which is too small to be resolved here.", "Spins at the conduction edge: the band's two branches lie within 1 meV of each other. Near Γ they have no splitting that is linear in k, or one with a coefficient under 0.05 eV Å."]}, "run_times": {"this_property": ["r²SCAN+SOC single point with band energies (24 atoms, 30 k-points, with a search for the band edges over many further k-points): 71 s on 16 vCPUs (AMD EPYC)."]}}